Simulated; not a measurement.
{"formula": "Nb3Ge", "space_group": "Pm-3n", "property": "phonon-limited electrical resistivity", "method": {"name": "An attempt at harmonic phonons and their coupling to each spin's electrons by linear response in PBEsol, without spin–orbit coupling", "program": "dft", "known_error": "It leaves out magnons and disorder of the spins, and in our tests it gave 0.24 to 0.79 times the measured resistivities of seven magnets that are ordered at 300 K, and Fe's current a polarisation of 21%, against 77% measured in a film (arXiv:2412.20531)."}, "notes": ["It's in PBEsol since the DFT code's linear response in r²SCAN doesn't take magnets.", "The remaining notes are on the crystal's structure and ground state.", "A real form can lie above another if it is made at high pressure or temperature. DFT can also misrank two forms, as r²SCAN puts rutile above anatase, and hcp Co above bcc."], "caution": "The crystal's structure or ground state is in some doubt; see the notes after the results.", "structure": {"cell": {"a": 5.147}, "sites": [["Nb", "6c", 0.25, 0, 0.5], ["Ge", "2a", 0, 0, 0]], "relaxed_in": "r²SCAN", "starting_structure": "a calculated one from the Materials Project"}, "values": {"resistivity_300K_microohm_cm": null}, "ground_state": {"method": "r²SCAN", "program": "dft", "energy_above_hull_meV_per_atom": 50, "magnetic_order": "ferromagnetic", "kind_of_order_is_decided_in_this_method": false}, "notes_on_the_results": {"notes": ["No value is given. PBEsol loses its moments, so the response would be of another state than the ground state's. Either state may be the real one.", "The remaining notes are on the crystal's structure and ground state.", "Another structure of this formula, one from the Materials Project in space group P4_2/n, lies 42 meV per atom below the crystal.", "The magnetic order is undecided, since the lowest states are too close to rank with confidence. DFT often gives a metal weak moments that the real one lacks, so this one's may not be real."]}, "run_times": {"this_property": ["PBEsol single point, 3 runs (8 atoms): from 6 s (5×5×5 k-mesh, spin-polarised) to 10 s (686 k-points, spin-polarised) on 4 vCPUs (AMD EPYC), summing to 23 s.", "PBEsol relaxation (8 atoms, 7×7×7 k-mesh, 5 steps): 7 s on 4 vCPUs (AMD EPYC).", "Together these used 2.0 vCPU-minutes."]}}